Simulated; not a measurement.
{"formula": "TlNpSnBr6", "space_group": "P-31c", "property": "effective masses", "method": {"name": "r²SCAN+rVV10 without spin–orbit coupling or phonons, as the bare bands' conductivity masses, averaged over each edge's carriers at 300 K", "program": "The DFT code and BoltzTraP2 26.3.1"}, "notes": ["A carrier's mass is the harmonic mean over directions.", "The distance to the next band is the least at one k-point, among the states within 0.1 eV of the edge.", "A density-of-states mass is that of one band with both spins which would hold as many carriers.", "The moments are held in their order, which a real crystal may have lost at 300 K. Another order, even of nearly the same energy, can halve or double a heavy mass.", "Values are capped at 50 mₑ. A heavier mass is only rough, and the interpolation's noise can make it far too light.", "In reality an actinide's 5f bands are much changed by spin–orbit coupling and by correlation, which are left out, so the figures for any edge that is made of them are only a rough guide.", "The remaining notes are on the crystal's structure and ground state.", "A partly filled 5f shell has several states in r²SCAN, and a calculation can end in one that is up to 0.1 eV per atom above the lowest, with another gap and another ranking of the magnetic orders.", "The ground state's moments on neptunium are the spins alone, without the orbital moments that spin–orbit coupling brings. The real moments on neptunium, and their order, may be quite different, or they may vanish.", "r²SCAN puts the filled 5f levels of neptunium too high and the empty ones too low, so the real gap may be much wider than r²SCAN's, as it was by 1.5 to 2 eV in our tests of three dioxides.", "r²SCAN+rVV10 can choose the wrong magnetic order, or give one to a crystal that really has none."], "caution": "Some of these results are doubtful; see the notes after them.", "values": {"electron_mass_mₑ": "over 50", "electron_masses_by_direction_mₑ": {"in the ab plane": "over 50", "along c": "over 50"}, "electron_density_of_states_mass_mₑ": 14, "effective_density_of_conduction_states_at_300_K_per_cm3": 1.3e+21, "conduction_bottom_at": "Γ", "distance_to_the_next_conduction_band_of_its_spin_eV": 0.0, "distance_to_the_conduction_bottom_of_the_other_spin_eV": 0.62, "hole_mass_mₑ": "over 50", "hole_masses_by_direction_mₑ": {"in the ab plane": "over 50", "along c": "over 50"}, "hole_density_of_states_mass_mₑ": 13, "effective_density_of_valence_states_at_300_K_per_cm3": 1.2e+21, "valence_top_at": "Γ", "distance_to_the_next_valence_band_of_its_spin_eV": 0.0, "distance_to_the_valence_top_of_the_other_spin_eV": 0.78}, "structure": {"cell": {"a": 7.564, "c": 13.632}, "sites": [["Tl", "2b", 0, 0, 0], ["Np", "2c", "1/3", "2/3", 0.25], ["Sn", "2d", "2/3", "1/3", 0.25], ["Br", "12i", 0.0074, 0.3716, 0.1265]], "relaxed_in": "r²SCAN+rVV10", "starting_structure": "a calculated one from the Alexandria database"}, "ground_state": {"method": "r²SCAN+rVV10", "program": "dft", "energy_above_hull_meV_per_atom": 74, "magnetic_order": "ferromagnetic", "kind_of_order_is_decided_in_this_method": false}, "notes_on_the_results": {"notes": ["Electrons, whose edge lies at Γ: 200 mₑ in the ab plane and 620 along c, with a harmonic mean of 260. Their density-of-states mass, that of one band with both spins which would hold as many carriers as all their valleys do, is 14.1 mₑ. At the edge's own wavevector, the next band of its spin lies 0.02 eV higher. Among the states within 0.1 eV of the edge, that vertical distance falls to zero. The other spin's edge lies about 0.62 eV higher.", "Holes, whose edge lies at Γ: 66 mₑ in the ab plane and 190 along c, with a harmonic mean of 84. Their density-of-states mass, that of one band with both spins which would hold as many carriers as all their valleys do, is 12.9 mₑ. At the edge's own wavevector, the next band of its spin lies 0.01 eV lower. Among the states within 0.1 eV of the edge, that vertical distance falls to zero. The other spin's edge lies about 0.78 eV lower.", "The gap of these bands, 1.88 eV, is well under HSE06's, 3.34, so their edges may be other states than the real ones, or have other shapes.", "A check of the slopes at some points suggests that the interpolation makes the electrons about 12% too heavy.", "A check of the slopes at some points suggests that the interpolation makes the holes about 9% too heavy.", "The remaining notes are on the crystal's structure and ground state.", "The magnetic order is undecided, since the lowest states are too close to rank with confidence. The spins lie 7.6 Å or more apart and hardly couple, so they would be paramagnetic at all but the lowest temperatures."], "on_the_method": {"known_error": "We have no test on magnets or on bands as narrow as its electrons' and holes', whose masses depend strongly on the functional, and whose real carriers often hop as small polarons."}}, "run_times": {"this_property": ["r²SCAN+rVV10 single point with band energies, 5 runs (18 atoms, 75 k-points, spin-polarised): from 34 s (bands at 23 k-points) to 6.0 min (bands at 320 k-points) on 16 vCPUs, summing to 13 min.", "BoltzTraP2, band interpolation and Boltzmann transport (18 atoms, 14 bands, 15 irreducible k-points): 5 s on 4 vCPUs (Intel Xeon).", "Together these used 3.5 vCPU-hours."]}}